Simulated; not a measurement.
{"formula": "LaMg3As3", "space_group": "P6_3/mmc", "property": "dielectric response", "method": {"name": "r²SCAN perturbation theory for the field, and r²SCAN+rVV10 finite displacements for the vibrations, at 0 K", "program": "dft", "known_error": "In our tests against measurements, in r²SCAN, electronic permittivities of main-group and closed-shell compounds were typically 4% too high (65 crystals)."}, "notes": ["In our tests on crystals that have gaps under 1.5 eV and no Pb or Bi, the electronic permittivity was up to 40% off.", "The indices and the reflectance, at normal incidence, hold well below the gap and above the vibrations, and the polarisability is by Clausius and Mossotti's relation. A single permittivity is a mean over directions, and the single index and the reflectance follow from the mean electronic permittivity. The principal indices are listed lowest first, and the birefringence is their spread.", "Tensors have x along a and y in the plane of a and b, and a Born tensor is that of the atom at its site's listed position, with a row for each direction of the field. An element's sites are numbered in the structure's order.", "The listed frequencies are harmonic, at Γ and transverse, with each degenerate set given once, and a negative one is imaginary. Stability away from Γ wasn't calculated."], "caution": "The crystal's structure or ground state is in some doubt; see the notes after the results.", "structure": {"cell": {"a": 4.36, "c": 21.48}, "sites": [["La", "2a", 0, 0, 0], ["Mg", "2c", "1/3", "2/3", 0.25], ["Mg", "4f", "1/3", "2/3", 0.6314], ["As", "2d", "1/3", "2/3", 0.75], ["As", "4f", "1/3", "2/3", 0.083]], "relaxed_in": "r²SCAN+rVV10", "starting_structure": "a calculated one, made by putting other elements into a structure from the Materials Project or the Crystallography Open Database and relaxing it with the learned potential PET-OMat"}, "values": {"static_permittivity": null, "electronic_permittivity": 8.85, "ionic_permittivity": null, "refractive_index": 2.98, "principal_refractive_indices": [2.921, 3.002, 3.002], "birefringence": 0.081, "reflectance_below_the_gap": 0.247, "electronic_polarisability_Å3_per_formula_unit": 30.5, "static_permittivity_tensor": null, "electronic_permittivity_tensor": [[9.01, 0, 0], [0, 9.01, 0], [0, 0, 8.53]], "born_charges_e": [{"site": "La", "mean": 3.71, "tensor": [[4.27, 0, 0], [0, 4.27, 0], [0, 0, 2.57]]}, {"site": "Mg1", "mean": 1.87, "tensor": [[1.84, 0, 0], [0, 1.84, 0], [0, 0, 1.94]]}, {"site": "Mg2", "mean": 1.98, "tensor": [[1.71, 0, 0], [0, 1.71, 0], [0, 0, 2.5]]}, {"site": "As1", "mean": -2.6, "tensor": [[-2.14, 0, 0], [0, -2.14, 0], [0, 0, -3.5]]}, {"site": "As2", "mean": -3.47, "tensor": [[-3.7, 0, 0], [0, -3.7, 0], [0, 0, -3.0]]}], "infrared_active_frequencies_cm-1": [-44, 50, 112, 143, 169, 216, 327, 345], "permittivity_that_each_adds": null, "other_optical_frequencies_cm-1": [33, 42, 63, 66, 95, 100, 101, 114, 142, 170, 183, 219, 220, 223, 316, 318, 345, 358], "highest_polar_longitudinal_frequency_cm-1": 360}, "ground_state": {"method": "r²SCAN+rVV10", "program": "dft", "energy_above_hull_meV_per_atom": 19, "magnetic_order": "none"}, "notes_on_the_results": {"notes": ["The static permittivity is too unsure to count as a result. A vibration at Γ is imaginary, at 44i cm⁻¹, so in r²SCAN+rVV10 the crystal would distort, unless zero-point motion or heat holds it. The ions' response holds only at a minimum. Moving the atoms along the vibration at 44i cm⁻¹ would lower the space group to P6_3mc. From the electrons and the real vibrations alone, the static permittivity would be 16.9 in the plane of a and b and 12.4 along c, with a mean of 15.4. That leaves out a polar vibration that came out imaginary or at zero, so a real crystal's value may be far higher for a field along that vibration's dipole.", "The lowest optical vibration's kinetic energy is 86% Mg and 14% As, and the highest one's 74% Mg and 26% As.", "By site, the lowest vibration's kinetic energy is 86% Mg1 and 14% As2.", "The structure's symmetry forbids piezoelectricity.", "The remaining notes are on the crystal's structure and ground state.", "At its size, the gap in r²SCAN+rVV10 is typically 20 to 40% too narrow, by our tests, and can be under half the real one."]}, "run_times": {"this_property": ["r²SCAN+rVV10 finite-difference Γ-point phonons with their ground state (14 atoms, 72 k-points): 1.8 min on 16 vCPUs (Intel Xeon).", "r²SCAN DFPT permittivity and Born charges with their ground state (14 atoms, 72 k-points, 200-point k-mesh for the density and further k-points of its own for the field's response): 7.1 min on 4 vCPUs (Intel Xeon).", "Together these used 58 vCPU-minutes."]}}